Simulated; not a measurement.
{"property": "binding energies and charge levels of a defect pair", "host": "wurtzite GaN", "formula": "GaN", "space_group": "P6_3mc", "defect": "Al on a site of Ga next to Sn on a site of Ga", "symbol": "Al_Ga–Sn_Ga", "method": "The defects' values and the gaps are calculated by DFT, and not measured. The main ones are the hybrid HSE06's, with r²SCAN's beside them where those were obtained. The program is the DFT code, a plane-wave PAW code, at 420 eV, with one mean-value k-point in each supercell. In every functional the cell is held at r²SCAN's lattice, and the host's sites and the distances between them are r²SCAN's. At each charge r²SCAN relaxed many starts in the small cell (sites, bonds made or broken, spins and random moves), and the best of those in the main cell. HSE06 then relaxed the best few at the charges that might be stable, with further starts where a carrier might settle on one atom. Charged cells have Kumagai and Oba's correction (Phys. Rev. B 89, 195205), by our own code, with the static permittivity. Band edges are the perfect crystal's in the same functional, a hybrid's from a coarse mesh plus r²SCAN's change to a fine one, and they aren't shifted to the measured gap. As a check of the size, r²SCAN's lowest structures were relaxed again in the large cell. There is no spin–orbit coupling, dispersion term or vibrational energy. Each run's spin is collinear and fixed. Open shells with no net spin were tried only on dangling bonds in a covalent crystal, or where some moments had turned over by themselves. Holes on separate anions were mostly tried only with parallel spins, so their net spin is undecided.", "known_error": "Against 60 measured levels of pairs, most of them in Si and none a deep one in an oxide, this method's HSE06 missed by 0.09 eV on average and by at most 0.42, so close levels or spins may be in the wrong order, and 14 of the 60 came out metastable or at or beyond a band's edge. Against 18 measured binding energies HSE06 missed by 0.21 eV on average and by at most 0.74, nearly always binding too strongly. Other functionals' values weren't checked against measurements. Levels in wide-gap oxides and nitrides are probably less sure, since they move with the share of exact exchange. The large cell moved about 95% of r²SCAN's levels and bindings by 0.09 eV or less, though it tends to move a layered host's further. Searching 61 defects again, with three times the random moves, found a lower state in HSE06 for 5 of them, by 0.2 to 0.5 eV, and at 7 of 183 stable charges.", "definitions": "The two parts are nearest neighbours of their kinds of site, and an interstitial lies beside its partner or on an atom beside it. A binding energy is the separate parts' energy less the pair's, so it's positive where they attract. At a fixed charge the parts share it in the cheapest way that their counted states allow, which may leave a hole (h⁺) or an electron (e⁻) to the crystal. At a given Fermi level each has its own stable charge, and electrons come and go at that level. A neutral defect is the lowest of its neutral state and its charged ones with their carriers given to the crystal, at the band's edge or self-trapped. Each charge has the lowest sites, shape and spin that were found for it, so a level may join states on unlike sites. Levels are thermodynamic. Stable charges, structures and unlabelled values are HSE06's. A level at or just beyond an edge is of a localised state, and may lie inside the real gap, above all where HSE06's is too narrow. Another functional's values are for the same charges, from its own valence band, and may lie outside its own gap. They're left out where no such state was obtained in it, or its lowest isn't counted. A state isn't counted if a carrier has over 30% of its weight spread on the far half of the atoms, so shallow, hydrogen-like levels are missing, and such a donor or acceptor shows as charged across the gap. Nor is one in which the host breaks down at an extreme charge, by joining its anions with more holes than the parts bring or by further atoms leaving their sites, though most that have a milder charge's shape do count, as do most pairs with v_O at +2. Such states weren't searched in full. A state's energy is its cell's less the perfect cell's, with its electrons exchanged at the valence band's top and no reservoir for its atoms. Its nearest atoms are in Å from its middle. An atom's moment is the spin in its share of the cell, which can be a neighbour's dangling bond's. A small v is a vacancy.", "notes_with_values_in_HSE06_unless_they_name_another_method": [], "band_gap_eV": {"HSE06": 3.2, "r2SCAN": 2.35}, "binding_energies": {"at_fixed_charge": [{"reaction": "Al_Ga(0) + Sn_Ga(+1) → Al_Ga–Sn_Ga(+1)", "binding_eV": {"HSE06": 0.02, "r2SCAN": 0.02, "r2SCAN_in_the_large_cell": 0.01}}], "by_fermi_level_in_HSE06": [{"fermi_level": "the valence band's top", "reaction": "Al_Ga(0) + Sn_Ga(+1) → Al_Ga–Sn_Ga(+1)", "binding_eV": {"HSE06": 0.02}}, {"fermi_level": "mid-gap", "reaction": "Al_Ga(0) + Sn_Ga(+1) → Al_Ga–Sn_Ga(+1)", "binding_eV": {"HSE06": 0.02}}, {"fermi_level": "the conduction band's bottom", "reaction": "Al_Ga(0) + Sn_Ga(+1) → Al_Ga–Sn_Ga(+1)", "binding_eV": {"HSE06": 0.02}}], "between_neutral_defects_in_HSE06": {"binding_eV": {"HSE06": 0.02}, "with_their_carriers_in_the_crystal": ["Al_Ga–Sn_Ga(+1)", "Sn_Ga(+1)"]}, "further_apart_in_r2SCAN": {"charge": 1, "about": "Some pairings beyond nearest neighbours, on the nearest pair's kinds of site, each relaxed once at its spin, with no search. A negative energy means that it's bound more strongly.", "pairings": [{"sites_apart_Å": 4.5, "energy_above_the_nearest_pair_eV": {"r2SCAN": 0.0}}, {"sites_apart_Å": 4.5, "energy_above_the_nearest_pair_eV": {"r2SCAN": 0.01}}]}}, "stable_charges_in_HSE06": [1], "charge_transition_levels": [], "parts_alone": {"Al_Ga": {"stable_charges_in_HSE06": [0], "charge_transition_levels": []}, "Sn_Ga": {"stable_charges_in_HSE06": [1], "charge_transition_levels": []}}, "states": [{"method": "HSE06", "charge": 1, "stable_for_fermi_levels_eV": [0.0, 3.2], "net_spin_μB": 0, "structure": "One Al lies on a 4-fold site of Ga, with 4 N at 1.88 to 1.91 Å. One Sn lies on a 4-fold site of Ga, with 4 N at 2.03 to 2.05 Å. Those two atoms are 3.22 Å apart.", "energy_eV": {"HSE06": 998.763}, "of_which_Kumagai_Oba_correction_eV": 0.205, "nearest_atoms": ["Al 0.81 1.39 0.01", "Sn -0.81 -1.39 -0.01", "N 0.78 3.16 -0.62", "N 2.33 0.46 -0.62", "N 0.78 1.35 1.91", "N -0.77 0.54 -0.65", "N 0.86 -2.37 -0.66", "N -2.48 -2.36 -0.66", "N -0.81 -1.40 2.04"]}], "search": {"charges_tried": [-1, 0, 1, 2, 3], "r2SCAN_relaxations_in_the_small_cell": 236, "r2SCAN_relaxations_in_the_main_cell": 11, "HSE06_relaxations": 1}, "host_crystal": {"lattice": "relaxed in r²SCAN", "primitive_cell_Å": ["3.1830 0.0000 0.0000", "-1.5915 2.7566 0.0000", "0.0000 0.0000 5.1833"], "atoms_Å": ["Ga 0.0000 1.8377 0.0001", "Ga 1.5915 0.9189 2.5917", "N 0.0000 1.8377 1.9530", "N 1.5915 0.9189 4.5447"], "static_permittivity_in_r2SCAN_xx_yy_zz": [9.6, 9.6, 10.6], "supercells": {"small": {"atoms": 72, "nearest_image_Å": 9.9}, "main": {"atoms": 156, "nearest_image_Å": 12.6, "matrix": [[3, -1, 1], [-2, -3, 2], [1, -2, -2]], "k_point": [0.23, 0.27, 0.25]}, "large": {"atoms": 312, "nearest_image_Å": 16.4}}}, "run_times": ["search of many r²SCAN relaxations, four at a time, in the small cell, 8 runs (72 atoms): 498 to 887 s each on 16 vCPUs (AMD EPYC).", "r²SCAN relaxation, in the main cell, 16 runs: 49 to 188 s each on 8 vCPUs (AMD EPYC, Intel Xeon).", "HSE06 band edges, in the primitive cell (4 atoms): 11 s on 32 vCPUs (AMD EPYC).", "r²SCAN band edges, in the primitive cell, 2 runs (4 atoms): 6 to 9 s each on 32 vCPUs (AMD EPYC).", "HSE06 relaxation, in the main cell, 2 runs: 6 s each on one H100.", "r²SCAN relaxation, in the large cell: 58 s on 32 vCPUs (AMD EPYC).", "r²SCAN relaxation, in the large cell: 5 s on one H100."]}